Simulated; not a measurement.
{"film": "amorphous SiO₂ with one OH group to six Si", "gas": "NH₃", "bond": "Si–O", "reaction": "Si–O + NH₃ → Si–NH₂ + H–O", "method": "Plane-wave PAW DFT in VASP 6.6.1, at Γ, in fixed periodic cells with one molecule and no spin. The learned potential PET-MAD, with D3(BJ), proposed paths from each bond's roomiest sides, chose the bonds that DFT repeats, and chose the optimiser's steps. r²SCAN+rVV10 converged every minimum and saddle on its own forces at 400 eV, and relaxed down both sides of each saddle. Vibrations, and the energies that an outcome or a doubt quotes, are also at those settings. The other energies are single points at those structures, at 600 eV and with harder PAW datasets for most non-metals, in r²SCAN+rVV10, r²SCAN, rev-vdW-DF2 and PBE0-D3(BJ), of which the last three may prefer other structures. The top and the products were also tried as a triplet and with opposed spins, in r²SCAN+rVV10.", "cells": "The film is modelled by 5 periodic cells, with no surface, which were chosen from 12 for a low energy and a wide gap. Each was built from chosen groups, with no dangling bond, by Wooten, Winer and Weaire's bond switching on our own rough springs, at a chosen 2.15 g/cm³, so its chemistry is assumed, and a deposited film has more defects. The learned potential PET-MAD-S 1.6 then relaxed each, with or without a brief anneal, and kept whichever of 60 or more local disturbances lowered it, and r²SCAN+rVV10 relaxed it to zero stress. This record uses 3 of them, with their atoms relaxed again in VASP.", "atoms_in_a_cell": {"Si": 36, "O": 75, "H": 6}, "check_against_measurements": "These reactions missed our check against the literature, which is thin, and covers only H₂O and H₂ at Si–O, Ge–O, Si–Si and Si–N. With zero-point energies, r²SCAN+rVV10's lowest energies of reaction were 0.5 to 1.6 eV under four measured enthalpies, in silica, a sodium silicate and amorphous silicon, with one sign right. That mean error of 1.1 eV, or 530% of their size, misses both our first mark of 35% and the looser 0.3 eV that replaced it. Looking afterwards, we found each measured value between our lowest and typical ones, so these quickly made cells' most strained bonds are probably weaker than those that such measurements see. Only two of three measured orders were right, as H₂ came out harder to free from silicon than from its nitride. Two barriers met their mark of 25% on average, which says little: H₂'s release from silicon was 36% too high, and SiO₂'s typical barrier for H₂O matched a value that a model only extrapolates from the growth of cracks.", "known_errors": "In 14 such reactions of small molecules, all four functionals put the top too low against CCSD(T), by 0.16 to 0.23 eV on average (12 to 18%). So their agreement doesn't bound the error, and a rate may be 10³ to 10⁴ times too high at 25 °C, though tunnelling would raise the true one. Their energies of reaction were 0.03 to 0.05 eV off (4 to 8%). At 26 bonds in films, none of them a sulphide or selenide, our second DFT code agreed in r²SCAN+rVV10 to about 0.01 eV (1 to 2%). So did a 2×2×2 mesh, but for In₂O₃ and silicon's Si–Si, where it was 0.05 to 0.08 eV higher (3 to 13%). The search can miss the molecule's lowest pose near a bond, which leaves a barrier too low. The rest is by the learned potential. In a cell twice as wide, tops moved by 0.05 eV on average (3%) and products by 0.08 eV (13%), mostly down. The choice of random bonds leaves a typical value unsure by about 0.2 eV (11% of a top, and 27% of an energy of reaction), and a lowest value depends on these cells' few most strained bonds. In eight cases of silicon's compounds with no metal, a search with twice the effort moved no lowest or median top or energy of reaction by over 0.07 eV (7% of their mean size).", "definitions": "The molecule H–Y splits across one of the film's bonds M–X, to give M–Y and X–H. Here M is Si, X is O, and Y is the molecule's N. Energies over the free gas include the strain of making room in a cell of fixed volume, which a surface would spare, and which can outweigh the bonds' own energies in a dense film or for a large molecule. The molecule reacts alone, inside the film. A second molecule, a surface, a charge or a radical can lower the barrier greatly. Other reactions, as where H goes to an atom that isn't bonded to M, weren't searched, and may be easier or end lower. These products too may lie lower once they have moved further apart. The top is the path's highest saddle, and the barrier counts from the lowest minimum found before it, which is usually the intact molecule near the bond or bound to M. Its way through the film to that minimum isn't included, and may be the slower step. The potential also proposed other forms of the molecule and of the products near the path's two ends, and the ways between those and the path weren't followed. The energy of reaction is that of the products' lowest form found. Where the film relaxed lower once the gas was taken away, energies count from that. Rates are for one bond, by harmonic transition-state theory, with no tunnelling or back reaction. Only the molecule, M, X and X's own H vibrate, none more softly than 60 cm⁻¹. A prefactor goes with the barrier as given, and so holds the zero-point term. The rate at 1 bar is the rate once there times the chance that a molecule is there, in equilibrium with an ideal gas, and free energies have each gas at 1 bar. The film needn't last at these temperatures.", "search": "The cells have 414 such bonds. The potential searched 24 at random, and 24 more whose tops or products were their cell's lowest in a quicker look at the rest. At the random ones it found a saddle at 24. Those counts aren't DFT's. At each bond with a barrier the potential then tried eight more poses of the intact molecule, and any in which the film had moved far or settled was passed over. DFT relaxed the lowest if it looked likely to add at least 0.08 eV and a tenth to the barrier, beyond any lasting change of the film at the path's start. ", "summary_eV": {"the lowest top over the free gas": {"r²SCAN+rVV10": 0.24, "r²SCAN": 0.45, "rev-vdW-DF2": 0.3, "PBE0-D3(BJ)": 0.24}, "the barrier at the bond with the lowest top": {"r²SCAN+rVV10": 1.11, "r²SCAN": 1.1, "rev-vdW-DF2": 1.1, "PBE0-D3(BJ)": 1.07}, "the lowest energy of reaction": {"r²SCAN+rVV10": -0.39, "r²SCAN": -0.17, "rev-vdW-DF2": -0.35, "PBE0-D3(BJ)": -0.43}, "a typical top over the free gas": {"r²SCAN+rVV10": 1.6, "r²SCAN": 1.86, "rev-vdW-DF2": 1.51, "PBE0-D3(BJ)": 1.64, "note": "It's over 3 bonds."}, "a typical barrier": {"r²SCAN+rVV10": 1.94, "r²SCAN": 1.94, "rev-vdW-DF2": 1.74, "PBE0-D3(BJ)": 1.91, "note": "It's over 3 bonds."}, "a typical energy of reaction": {"r²SCAN+rVV10": 0.91, "r²SCAN": 1.16, "rev-vdW-DF2": 0.88, "PBE0-D3(BJ)": 0.92, "note": "It's over 3 bonds."}}, "methods_agree_on": {"the sign of the lowest energy of reaction": true, "the sign of a typical energy of reaction": true, "the order of the bonds' tops": true, "the order of their energies of reaction": true}, "bonds": [{"cell": 1, "atoms_M_and_X": [12, 45], "chosen_for": "a low top", "outcome": "The path has one saddle. The barrier counts from another minimum of the molecule's, which lies 0.29 eV under the path's start. With the rest of the film held, the reacting atoms have no unstable vibration at the top, so their softest stands in for it, and any rate is rougher.", "over_the_free_gas_and_the_bare_film_eV": {"before the top": {"r²SCAN+rVV10": -0.87, "r²SCAN": -0.64, "rev-vdW-DF2": -0.8, "PBE0-D3(BJ)": -0.83}, "top": {"r²SCAN+rVV10": 0.24, "r²SCAN": 0.45, "rev-vdW-DF2": 0.3, "PBE0-D3(BJ)": 0.24}, "products": {"r²SCAN+rVV10": 0.0, "r²SCAN": 0.21, "rev-vdW-DF2": 0.11, "PBE0-D3(BJ)": -0.04}}, "barrier_eV": {"r²SCAN+rVV10": 1.11, "r²SCAN": 1.1, "rev-vdW-DF2": 1.1, "PBE0-D3(BJ)": 1.07}, "r²SCAN+rVV10": {"zero-point_energies_to_add_eV": {"before the top": 0.1, "top": 0.04, "products": 0.08}, "bare_film": {"M's_neighbours_Å": "O 1.61, O 1.63, O 1.63, O 1.63", "X's_neighbours_Å": "Si 1.63, Si 1.63", "angles_at_X_from_M_degrees": [138], "distances_Å": {"M–X": 1.63}, "Bader_charges": {"M": 3.26, "X": -1.63}, "gap_at_Γ_eV": {"r²SCAN+rVV10": 6.21, "PBE0-D3(BJ)": 8.26}}, "before the top": {"distances_Å": {"M–X": 1.64, "M–Y": 4.4, "Y–H": 1.02, "X–H": 4.57}, "Bader_charges": {"M": 3.26, "X": -1.63, "Y": -1.21, "H": 0.42}, "Y's_neighbours_Å": "H 1.02, H 1.02, H 1.02", "gap_at_Γ_eV": {"r²SCAN+rVV10": 5.51, "PBE0-D3(BJ)": 7.44}}, "top": {"distances_Å": {"M–X": 2.47, "M–Y": 1.81, "Y–H": 1.13, "X–H": 1.4}, "Bader_charges": {"M": 3.23, "X": -1.54, "Y": -1.52, "H": 0.58}, "gap_at_Γ_eV": {"r²SCAN+rVV10": 5.28, "PBE0-D3(BJ)": 7.28}}, "products": {"distances_Å": {"M–X": 2.77, "M–Y": 1.73, "Y–H": 1.66, "X–H": 1.01}, "Bader_charges": {"M": 3.22, "X": -1.52, "Y": -1.61, "H": 0.67}, "Y's_neighbours_Å": "H 1.02, H 1.02, Si 1.73", "gap_at_Γ_eV": {"r²SCAN+rVV10": 5.58, "PBE0-D3(BJ)": 7.51}}, "atoms_about_M_at_the_top_Å": "Si(M) 0.00 0.00 0.00; O 1.49 0.54 0.25; O 0.05 -0.82 -1.38; O -1.21 1.07 -0.17; N(Y) -0.39 -1.33 1.16; H(H) -0.50 -0.60 2.02; H -1.35 1.66 0.59; H -1.25 -1.83 0.92; H 0.36 -2.00 1.32; O(X) -0.38 0.76 2.32; H -2.97 0.16 -0.05; Si -0.18 1.28 3.80; O -3.28 0.76 2.80; O 1.05 2.35 3.90; Si -2.71 2.26 3.10; O -0.01 0.05 4.87; O -1.51 2.19 4.16", "rates": {"25 °C": {"log10_prefactor_per_s": 13.1, "log10_rate_once_there_per_s": -5.6, "log10_rate_at_1_bar_per_s": -5.6, "its_range_over_the_methods": [-5.6, -5.1], "free_energy_of_reaction_eV": 0.52}, "400 °C": {"log10_prefactor_per_s": 12.3, "log10_rate_once_there_per_s": 4.0, "log10_rate_at_1_bar_per_s": 2.9, "its_range_over_the_methods": [1.3, 2.9], "free_energy_of_reaction_eV": 1.13}, "900 °C": {"log10_prefactor_per_s": 12.1, "log10_rate_once_there_per_s": 7.3, "log10_rate_at_1_bar_per_s": 3.9, "its_range_over_the_methods": [3.0, 3.9], "free_energy_of_reaction_eV": 1.89}}}}, {"cell": 2, "atoms_M_and_X": [15, 104], "chosen_for": "low products", "outcome": "The path has one saddle. The barrier counts from another minimum of the molecule's, which lies 0.62 eV under the path's start. With the rest of the film held, the reacting atoms have no unstable vibration at the top, so their softest stands in for it, and any rate is rougher.", "over_the_free_gas_and_the_bare_film_eV": {"before the top": {"r²SCAN+rVV10": -0.83, "r²SCAN": -0.6, "rev-vdW-DF2": -0.76, "PBE0-D3(BJ)": -0.77}, "top": {"r²SCAN+rVV10": 0.67, "r²SCAN": 0.91, "rev-vdW-DF2": 0.59, "PBE0-D3(BJ)": 0.65}, "products": {"r²SCAN+rVV10": -0.39, "r²SCAN": -0.17, "rev-vdW-DF2": -0.35, "PBE0-D3(BJ)": -0.43}}, "barrier_eV": {"r²SCAN+rVV10": 1.5, "r²SCAN": 1.5, "rev-vdW-DF2": 1.35, "PBE0-D3(BJ)": 1.42}, "r²SCAN+rVV10": {"zero-point_energies_to_add_eV": {"before the top": 0.1, "top": 0.12, "products": 0.09}, "bare_film": {"M's_neighbours_Å": "O 1.60, O 1.62, O 1.63, O 1.64", "X's_neighbours_Å": "Si 1.62, Si 1.63", "angles_at_X_from_M_degrees": [152], "distances_Å": {"M–X": 1.62}, "Bader_charges": {"M": 3.27, "X": -1.64}, "gap_at_Γ_eV": {"r²SCAN+rVV10": 6.28, "PBE0-D3(BJ)": 8.32}}, "before the top": {"distances_Å": {"M–X": 1.62, "M–Y": 4.44, "Y–H": 1.02, "X–H": 5.44}, "Bader_charges": {"M": 3.27, "X": -1.64, "Y": -1.2, "H": 0.44}, "Y's_neighbours_Å": "H 1.02, H 1.02, H 1.02", "gap_at_Γ_eV": {"r²SCAN+rVV10": 5.59, "PBE0-D3(BJ)": 7.52}}, "top": {"distances_Å": {"M–X": 2.52, "M–Y": 1.84, "Y–H": 1.03, "X–H": 2.1}, "Bader_charges": {"M": 3.23, "X": -1.56, "Y": -1.51, "H": 0.52}, "gap_at_Γ_eV": {"r²SCAN+rVV10": 5.12, "PBE0-D3(BJ)": 7.07}}, "products": {"distances_Å": {"M–X": 3.78, "M–Y": 1.72, "Y–H": 1.59, "X–H": 1.02}, "Bader_charges": {"M": 3.22, "X": -1.5, "Y": -1.64, "H": 0.64}, "Y's_neighbours_Å": "H 1.02, H 1.03, Si 1.72", "gap_at_Γ_eV": {"r²SCAN+rVV10": 5.88, "PBE0-D3(BJ)": 7.79}}, "atoms_about_M_at_the_top_Å": "Si(M) 0.00 0.00 0.00; O -0.79 0.02 -1.38; O 0.23 -1.52 0.42; O -1.00 0.61 1.19; N(Y) 1.11 1.46 0.10; H 0.78 2.18 -0.60; H 1.12 1.92 1.01; H(H) 2.09 1.26 -0.15; O(X) 2.13 -0.53 -1.24; H 1.46 -1.77 -2.20; Si 3.67 -0.41 -0.90; O 0.46 3.30 -1.86; O 1.02 -2.39 -2.85; O 3.99 1.00 -0.09; O 4.22 -1.57 0.12; O 3.70 3.31 0.95; O 4.68 -0.35 -2.18; Si 4.78 2.38 0.18", "rates": {"25 °C": {"log10_prefactor_per_s": 11.5, "log10_rate_once_there_per_s": -13.9, "log10_rate_at_1_bar_per_s": -13.9, "its_range_over_the_methods": [-13.9, -11.4], "free_energy_of_reaction_eV": 0.16}, "400 °C": {"log10_prefactor_per_s": 11.4, "log10_rate_once_there_per_s": 0.1, "log10_rate_at_1_bar_per_s": -1.4, "its_range_over_the_methods": [-3.1, -0.8], "free_energy_of_reaction_eV": 0.8}, "900 °C": {"log10_prefactor_per_s": 11.3, "log10_rate_once_there_per_s": 4.8, "log10_rate_at_1_bar_per_s": 1.2, "its_range_over_the_methods": [0.2, 1.6], "free_energy_of_reaction_eV": 1.6}}}}, {"cell": 2, "atoms_M_and_X": [34, 107], "chosen_for": "being typical", "outcome": "The path has one saddle. The barrier counts from another minimum of the molecule's, which lies 0.78 eV under the path's start.", "over_the_free_gas_and_the_bare_film_eV": {"before the top": {"r²SCAN+rVV10": -0.21, "r²SCAN": 0.04, "rev-vdW-DF2": -0.1, "PBE0-D3(BJ)": -0.14}, "top": {"r²SCAN+rVV10": 1.53, "r²SCAN": 1.77, "rev-vdW-DF2": 1.43, "PBE0-D3(BJ)": 1.54}, "products": {"r²SCAN+rVV10": 0.68, "r²SCAN": 0.9, "rev-vdW-DF2": 0.72, "PBE0-D3(BJ)": 0.64}}, "barrier_eV": {"r²SCAN+rVV10": 1.74, "r²SCAN": 1.73, "rev-vdW-DF2": 1.52, "PBE0-D3(BJ)": 1.68}, "r²SCAN+rVV10": {"zero-point_energies_to_add_eV": {"before the top": 0.09, "top": 0.11, "products": 0.1}, "top's_imaginary_wavenumber_with_the_rest_of_the_film_held_per_cm": 102, "bare_film": {"M's_neighbours_Å": "O 1.60, O 1.61, O 1.62, O 1.63", "X's_neighbours_Å": "Si 1.62, Si 1.62", "angles_at_X_from_M_degrees": [137], "distances_Å": {"M–X": 1.62}, "Bader_charges": {"M": 3.27, "X": -1.63}, "gap_at_Γ_eV": {"r²SCAN+rVV10": 6.28, "PBE0-D3(BJ)": 8.32}}, "before the top": {"distances_Å": {"M–X": 1.62, "M–Y": 3.68, "Y–H": 1.02, "X–H": 4.45}, "Bader_charges": {"M": 3.27, "X": -1.63, "Y": -1.21, "H": 0.44}, "Y's_neighbours_Å": "H 1.02, H 1.02, H 1.02", "gap_at_Γ_eV": {"r²SCAN+rVV10": 4.77, "PBE0-D3(BJ)": 6.68}}, "top": {"distances_Å": {"M–X": 2.45, "M–Y": 1.8, "Y–H": 1.06, "X–H": 1.65}, "Bader_charges": {"M": 3.23, "X": -1.54, "Y": -1.52, "H": 0.55}, "gap_at_Γ_eV": {"r²SCAN+rVV10": 4.89, "PBE0-D3(BJ)": 6.83}}, "products": {"distances_Å": {"M–X": 3.25, "M–Y": 1.71, "Y–H": 1.84, "X–H": 0.98}, "Bader_charges": {"M": 3.24, "X": -1.47, "Y": -1.61, "H": 0.64}, "Y's_neighbours_Å": "H 1.02, H 1.02, Si 1.71", "gap_at_Γ_eV": {"r²SCAN+rVV10": 5.32, "PBE0-D3(BJ)": 7.23}}, "atoms_about_M_at_the_top_Å": "Si(M) 0.00 0.00 0.00; O 1.13 0.01 1.12; O -1.38 0.70 0.39; O 0.47 0.84 -1.35; N(Y) 0.29 -1.61 -0.76; H(H) 0.15 -2.20 0.10; H 1.21 -1.62 -1.20; H -0.40 -1.91 -1.45; O(X) -0.96 -1.85 1.27; Si -0.43 1.37 -2.58; Si -2.23 -2.64 0.80; O -3.04 -1.83 -0.39; O 2.32 -3.41 1.05; O 2.05 -2.37 -2.93; O -0.47 -3.23 -2.93; O -1.91 -4.11 0.12; O 1.33 -4.27 -1.31; O -3.34 -2.89 1.97; Si 1.69 -4.66 0.25", "rates": {"25 °C": {"log10_prefactor_per_s": 11.8, "log10_rate_once_there_per_s": -17.6, "log10_rate_at_1_bar_per_s": -22.7, "its_range_over_the_methods": [-26.8, -21.1], "free_energy_of_reaction_eV": 1.23}, "400 °C": {"log10_prefactor_per_s": 11.6, "log10_rate_once_there_per_s": -1.4, "log10_rate_at_1_bar_per_s": -7.6, "its_range_over_the_methods": [-9.4, -6.9], "free_energy_of_reaction_eV": 1.83}, "900 °C": {"log10_prefactor_per_s": 11.5, "log10_rate_once_there_per_s": 4.1, "log10_rate_at_1_bar_per_s": -2.3, "its_range_over_the_methods": [-3.4, -1.9], "free_energy_of_reaction_eV": 2.58}}}}, {"cell": 3, "atoms_M_and_X": [8, 46], "chosen_for": "a low top", "outcome": "The path has one saddle.", "over_the_free_gas_and_the_bare_film_eV": {"before the top": {"r²SCAN+rVV10": -0.59, "r²SCAN": -0.36, "rev-vdW-DF2": -0.55, "PBE0-D3(BJ)": -0.6}, "top": {"r²SCAN+rVV10": 0.31, "r²SCAN": 0.54, "rev-vdW-DF2": 0.37, "PBE0-D3(BJ)": 0.31}, "products": {"r²SCAN+rVV10": -0.04, "r²SCAN": 0.2, "rev-vdW-DF2": 0.07, "PBE0-D3(BJ)": -0.03}}, "barrier_eV": {"r²SCAN+rVV10": 0.9, "r²SCAN": 0.9, "rev-vdW-DF2": 0.92, "PBE0-D3(BJ)": 0.9}, "r²SCAN+rVV10": {"zero-point_energies_to_add_eV": {"before the top": 0.16, "top": 0.07, "products": 0.09}, "top's_imaginary_wavenumber_with_the_rest_of_the_film_held_per_cm": 97, "bare_film": {"M's_neighbours_Å": "O 1.61, O 1.63, O 1.63, O 1.64", "X's_neighbours_Å": "Si 1.64, Si 1.64", "angles_at_X_from_M_degrees": [120], "distances_Å": {"M–X": 1.64}, "Bader_charges": {"M": 3.26, "X": -1.62}, "gap_at_Γ_eV": {"r²SCAN+rVV10": 6.12, "PBE0-D3(BJ)": 8.18}}, "before the top": {"distances_Å": {"M–X": 1.72, "M–Y": 1.93, "Y–H": 1.02, "X–H": 2.45}, "Bader_charges": {"M": 3.25, "X": -1.63, "Y": -1.39, "H": 0.47}, "Y's_neighbours_Å": "H 1.02, H 1.02, H 1.03, Si 1.93", "gap_at_Γ_eV": {"r²SCAN+rVV10": 5.47, "PBE0-D3(BJ)": 7.51}}, "top": {"distances_Å": {"M–X": 2.53, "M–Y": 1.79, "Y–H": 1.1, "X–H": 1.47}, "Bader_charges": {"M": 3.23, "X": -1.55, "Y": -1.55, "H": 0.58}, "gap_at_Γ_eV": {"r²SCAN+rVV10": 5.0, "PBE0-D3(BJ)": 6.98}}, "products": {"distances_Å": {"M–X": 3.15, "M–Y": 1.71, "Y–H": 1.62, "X–H": 1.01}, "Bader_charges": {"M": 3.24, "X": -1.51, "Y": -1.63, "H": 0.66}, "Y's_neighbours_Å": "H 1.02, H 1.02, Si 1.71", "gap_at_Γ_eV": {"r²SCAN+rVV10": 5.34, "PBE0-D3(BJ)": 7.28}}, "atoms_about_M_at_the_top_Å": "Si(M) 0.00 0.00 0.00; O 1.40 -0.47 0.65; O -1.34 -0.53 0.72; O -0.10 -0.60 -1.50; N(Y) 0.13 1.74 -0.40; H(H) 0.00 2.12 0.62; H 1.08 1.95 -0.75; H -0.53 2.12 -1.08; O(X) -0.20 1.57 1.97; Si -2.35 -0.26 1.95; Si 0.86 1.69 3.12; O 2.25 0.90 2.79; O -3.06 1.17 1.80; O -1.64 -0.48 3.38; O -0.95 3.46 -2.42; O 0.30 1.03 4.51; O 1.22 4.38 -1.19; O 1.28 3.22 3.46", "rates": {"25 °C": {"log10_prefactor_per_s": 14.0, "log10_rate_once_there_per_s": -1.1, "log10_rate_at_1_bar_per_s": -1.7, "its_range_over_the_methods": [-5.4, -1.7], "free_energy_of_reaction_eV": 0.51}, "400 °C": {"log10_prefactor_per_s": 13.3, "log10_rate_once_there_per_s": 6.6, "log10_rate_at_1_bar_per_s": 1.8, "its_range_over_the_methods": [0.1, 1.8], "free_energy_of_reaction_eV": 1.13}, "900 °C": {"log10_prefactor_per_s": 13.1, "log10_rate_once_there_per_s": 9.3, "log10_rate_at_1_bar_per_s": 3.1, "its_range_over_the_methods": [2.1, 3.1], "free_energy_of_reaction_eV": 1.92}}}}, {"cell": 3, "atoms_M_and_X": [15, 61], "chosen_for": "being typical", "outcome": "The path has one saddle. The barrier counts from another minimum of the molecule's, which lies 0.76 eV under the path's start. With the rest of the film held, the reacting atoms have no unstable vibration at the top, so their softest stands in for it, and any rate is rougher. The products' lowest form is 0.05 eV under the path's own end.", "over_the_free_gas_and_the_bare_film_eV": {"before the top": {"r²SCAN+rVV10": -0.42, "r²SCAN": -0.18, "rev-vdW-DF2": -0.33, "PBE0-D3(BJ)": -0.37}, "top": {"r²SCAN+rVV10": 1.81, "r²SCAN": 2.05, "rev-vdW-DF2": 1.7, "PBE0-D3(BJ)": 1.85}, "products": {"r²SCAN+rVV10": 1.03, "r²SCAN": 1.27, "rev-vdW-DF2": 0.93, "PBE0-D3(BJ)": 1.06}}, "barrier_eV": {"r²SCAN+rVV10": 2.23, "r²SCAN": 2.23, "rev-vdW-DF2": 2.03, "PBE0-D3(BJ)": 2.22}, "r²SCAN+rVV10": {"zero-point_energies_to_add_eV": {"before the top": 0.07, "top": 0.11, "products": 0.07}, "bare_film": {"M's_neighbours_Å": "O 1.61, O 1.61, O 1.62, O 1.62", "X's_neighbours_Å": "Si 1.61, Si 1.62", "angles_at_X_from_M_degrees": [134], "distances_Å": {"M–X": 1.61}, "Bader_charges": {"M": 3.27, "X": -1.63}, "gap_at_Γ_eV": {"r²SCAN+rVV10": 6.12, "PBE0-D3(BJ)": 8.18}}, "before the top": {"distances_Å": {"M–X": 1.61, "M–Y": 5.35, "Y–H": 1.02, "X–H": 5.25}, "Bader_charges": {"M": 3.27, "X": -1.63, "Y": -1.21, "H": 0.39}, "Y's_neighbours_Å": "H 1.02, H 1.02, H 1.02", "gap_at_Γ_eV": {"r²SCAN+rVV10": 4.29, "PBE0-D3(BJ)": 6.2}}, "top": {"distances_Å": {"M–X": 2.66, "M–Y": 1.8, "Y–H": 1.04, "X–H": 1.77}, "Bader_charges": {"M": 3.23, "X": -1.55, "Y": -1.53, "H": 0.55}, "gap_at_Γ_eV": {"r²SCAN+rVV10": 4.5, "PBE0-D3(BJ)": 6.48}}, "products": {"distances_Å": {"M–X": 3.76, "M–Y": 1.67, "Y–H": 3.09, "X–H": 0.97}, "Bader_charges": {"M": 3.23, "X": -1.48, "Y": -1.71, "H": 0.67}, "Y's_neighbours_Å": "H 1.01, H 1.01, Si 1.67", "gap_at_Γ_eV": {"r²SCAN+rVV10": 4.48, "PBE0-D3(BJ)": 6.4}}, "atoms_about_M_at_the_top_Å": "Si(M) 0.00 0.00 0.00; O 1.18 0.62 -0.90; O -1.39 0.71 -0.40; O 0.11 0.28 1.59; N(Y) 0.41 -1.74 0.20; H -0.32 -2.15 0.79; H(H) 0.29 -2.18 -0.74; H 1.32 -1.81 0.69; O(X) -1.15 -1.72 -1.68; Si -2.06 1.23 -1.78; O 2.72 -1.04 1.39; O -2.32 -2.71 0.51; Si -2.28 -2.67 -1.18; O 1.69 -2.32 -2.61; O -3.07 0.20 -2.46; O 0.03 -0.67 -4.07; O -3.79 -2.25 -1.68; O -2.07 -4.26 -1.63", "rates": {"25 °C": {"log10_prefactor_per_s": 11.0, "log10_rate_once_there_per_s": -26.7, "log10_rate_at_1_bar_per_s": -27.6, "its_range_over_the_methods": [-31.7, -25.7], "free_energy_of_reaction_eV": 1.55}, "400 °C": {"log10_prefactor_per_s": 10.9, "log10_rate_once_there_per_s": -5.7, "log10_rate_at_1_bar_per_s": -9.8, "its_range_over_the_methods": [-11.6, -8.9], "free_energy_of_reaction_eV": 2.14}, "900 °C": {"log10_prefactor_per_s": 10.9, "log10_rate_once_there_per_s": 1.3, "log10_rate_at_1_bar_per_s": -3.6, "its_range_over_the_methods": [-4.6, -3.1], "free_energy_of_reaction_eV": 2.86}}}}, {"cell": 3, "atoms_M_and_X": [20, 59], "chosen_for": "being typical", "outcome": "The path has one saddle. The barrier counts from another minimum of the molecule's, which lies 0.71 eV under the path's start.", "over_the_free_gas_and_the_bare_film_eV": {"before the top": {"r²SCAN+rVV10": -0.36, "r²SCAN": -0.11, "rev-vdW-DF2": -0.27, "PBE0-D3(BJ)": -0.29}, "top": {"r²SCAN+rVV10": 1.48, "r²SCAN": 1.75, "rev-vdW-DF2": 1.4, "PBE0-D3(BJ)": 1.54}, "products": {"r²SCAN+rVV10": 1.03, "r²SCAN": 1.31, "rev-vdW-DF2": 0.99, "PBE0-D3(BJ)": 1.05}}, "barrier_eV": {"r²SCAN+rVV10": 1.84, "r²SCAN": 1.86, "rev-vdW-DF2": 1.66, "PBE0-D3(BJ)": 1.83}, "r²SCAN+rVV10": {"zero-point_energies_to_add_eV": {"before the top": 0.07, "top": 0.01, "products": 0.08}, "top's_imaginary_wavenumber_with_the_rest_of_the_film_held_per_cm": 417, "bare_film": {"M's_neighbours_Å": "O 1.60, O 1.61, O 1.62, O 1.62", "X's_neighbours_Å": "Si 1.60, Si 1.61", "angles_at_X_from_M_degrees": [156], "distances_Å": {"M–X": 1.61}, "Bader_charges": {"M": 3.27, "X": -1.63}, "gap_at_Γ_eV": {"r²SCAN+rVV10": 6.12, "PBE0-D3(BJ)": 8.18}}, "before the top": {"distances_Å": {"M–X": 1.61, "M–Y": 4.13, "Y–H": 1.02, "X–H": 4.1}, "Bader_charges": {"M": 3.27, "X": -1.64, "Y": -1.18, "H": 0.4}, "Y's_neighbours_Å": "H 1.02, H 1.02, H 1.02", "gap_at_Γ_eV": {"r²SCAN+rVV10": 4.5, "PBE0-D3(BJ)": 6.42}}, "top": {"distances_Å": {"M–X": 2.41, "M–Y": 1.8, "Y–H": 1.18, "X–H": 1.3}, "Bader_charges": {"M": 3.23, "X": -1.52, "Y": -1.56, "H": 0.58}, "gap_at_Γ_eV": {"r²SCAN+rVV10": 5.34, "PBE0-D3(BJ)": 7.32}}, "products": {"distances_Å": {"M–X": 3.17, "M–Y": 1.7, "Y–H": 1.84, "X–H": 0.98}, "Bader_charges": {"M": 3.23, "X": -1.48, "Y": -1.65, "H": 0.65}, "Y's_neighbours_Å": "H 1.01, H 1.02, Si 1.70", "gap_at_Γ_eV": {"r²SCAN+rVV10": 5.39, "PBE0-D3(BJ)": 7.32}}, "atoms_about_M_at_the_top_Å": "Si(M) 0.00 0.00 0.00; O -0.40 1.54 0.25; O 0.28 -0.96 1.27; O -1.38 -0.61 -0.61; N(Y) 1.16 -0.37 -1.32; H(H) 2.03 0.04 -0.64; H 1.19 -1.37 -1.56; O(X) 2.25 0.74 0.43; H 1.09 0.17 -2.18; Si -1.87 -0.92 -2.10; Si -0.84 2.38 1.56; Si -0.35 -2.35 1.78; O -0.76 -1.77 -2.93; Si 3.33 1.85 0.17; O 2.77 3.38 0.19; O 4.10 1.63 -1.28; O 3.87 -1.95 -1.57; O 4.48 1.82 1.33", "rates": {"25 °C": {"log10_prefactor_per_s": 12.9, "log10_rate_once_there_per_s": -18.2, "log10_rate_at_1_bar_per_s": -20.2, "its_range_over_the_methods": [-24.8, -18.8], "free_energy_of_reaction_eV": 1.56}, "400 °C": {"log10_prefactor_per_s": 12.0, "log10_rate_once_there_per_s": -1.8, "log10_rate_at_1_bar_per_s": -6.4, "its_range_over_the_methods": [-8.4, -5.8], "free_energy_of_reaction_eV": 2.16}, "900 °C": {"log10_prefactor_per_s": 11.6, "log10_rate_once_there_per_s": 3.7, "log10_rate_at_1_bar_per_s": -1.5, "its_range_over_the_methods": [-2.6, -1.1], "free_energy_of_reaction_eV": 2.9}}}}], "run_times": ["r²SCAN+rVV10 relaxation of the film alone, in VASP, 3 runs (117 atoms): 204 to 357 s each on 16 vCPUs (AMD EPYC, Intel Xeon).", "a search for the reaction's paths with the learned potential PET-MAD and D3(BJ), 3 runs (121 atoms): 5,527 to 6,571 s each on 8 vCPUs (AMD EPYC).", "r²SCAN+rVV10 search for the saddle and its two sides, in VASP, with the learned potential PET-MAD choosing the steps, 6 runs (121 atoms): 1,591 to 2,195 s each on 16 vCPUs (AMD EPYC, Intel Xeon).", "r²SCAN+rVV10 relaxation of the products, in VASP, with the learned potential PET-MAD choosing the steps, 6 runs (121 atoms): 172 to 331 s each on 16 vCPUs (AMD EPYC, Intel Xeon).", "r²SCAN+rVV10 relaxation of the film once the gas is taken out, in VASP, with the learned potential PET-MAD choosing the steps, 6 runs (117 atoms): 327 to 638 s each on 16 vCPUs (AMD EPYC, Intel Xeon).", "a search for the molecule's other poses with the learned potential PET-MAD and D3(BJ), 6 runs (121 atoms): 98 to 206 s each on 4 vCPUs (AMD EPYC, Intel Xeon).", "single points in r²SCAN+rVV10, then rev-vdW-DF2, then r²SCAN, then PBE0-D3(BJ), in VASP, 22 runs (4 to 121 atoms): 165 to 2,206 s each on 16 vCPUs (AMD EPYC, Intel Xeon).", "r²SCAN+rVV10 vibrations of the reacting atoms, by finite differences, in VASP, 24 runs (117 to 121 atoms): 554 to 2,748 s each on 16 vCPUs (AMD EPYC, Intel Xeon).", "r²SCAN+rVV10 single points with no spin, opposed spins and as a triplet, in VASP, 12 runs (121 atoms): 637 to 3,191 s each on 16 vCPUs (AMD EPYC, Intel Xeon).", "r²SCAN+rVV10 relaxation of the intact molecule, in VASP, with the learned potential PET-MAD choosing the steps (121 atoms): 213 s on 16 vCPUs (Intel Xeon).", "r²SCAN+rVV10 relaxation and vibrations of the free gas, in VASP (4 atoms): 650 s on 16 vCPUs (Intel Xeon)."]}